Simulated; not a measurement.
{"step": "CH2CHCH2* → CH2CCH2* + H*", "face": "Cu(111)", "about": "Part of a network of reactions for the thermal atomic layer deposition of Cu on itself. The slab was cut from the crystal at rev-vdW-DF2's lattice (a = 3.608 Å), and is 6.2 Å thick, with its lowest 50% of atoms held. In rev-vdW-DF2's tests of this slab with Cl, CO and an adatom, a finer k-mesh than the energies' moved an energy of adsorption by up to 0.02 eV (1.4%), a wider cell (where the site was the same) by 0.03 eV (2.2%), and more held layers by 0.04 eV (3.0%), where the percentages are of those energies' mean size.", "method": "Plane-wave PAW DFT in our DFT code. rev-vdW-DF2 made the structures and vibrations, from starts that learned potentials proposed, and r²SCAN+rVV10, optB88-vdW and RPBE are single points on those structures. optB88-vdW is close kin to rev-vdW-DF2, so their agreement shows little, and RPBE has no dispersion, so it binds large fragments too weakly. A star marks what is adsorbed. Each fragment is alone in its cell on a clean face, where a film that grows is crowded and rough. Energies are electronic, with no zero-point energy unless they say so. The slab is Cu64, with its lowest 32 atoms held, in a cell of 0.90 nm² by 22.5 Å, with a dipole correction. Its k-mesh is 2×2 shifted for structures and 4×4 shifted for energies, which are extrapolated from a Gaussian smearing of 0.2 eV. Each energy had a search for lower electronic states. rev-vdW-DF2's also tested for a magnet, and the other methods have spin only where it found one. Wavenumbers are with the slab held still, so by the reduced mass the stretch of a bond to one of its atoms is too low, by up to about half where that atom is much the lighter. Reactants and products are each at their lowest found, and apart, from runs that aren't among those timed here. Atoms count as bonded within 1.22 times the sum of their covalent radii plus 0.1 Å, and hollows of different stacking aren't told apart.", "search": "The learned potential PET-MAD began 18 scans and 40 guesses with the bonds half made, and refined the lowest, which it also tried at 24 other places. Another learned potential climbed from 32 copies of the lowest tops. DFT tried 1 of the lowest paths, and a lower one may exist. Moves between sites and conformers are taken to be faster than the step. One calculator jumped between all these structures, which is the likely cause of any warning on its trajectory's energy.", "known_errors": ["Against 15 barriers of small molecules on Ru, Rh, Ir and NiAl, derived from measurements (three are those of functionals that match molecular beams, one of them RPBE), the mean absolute error was 0.41 eV (46% of the mean size) in rev-vdW-DF2, 0.50 (55%) in r²SCAN+rVV10, 0.35 (39%) in optB88-vdW and 0.16 (18%) in RPBE. On average rev-vdW-DF2 put the 7 from the gas 0.56 eV (77%) too low, the 5 splittings on the surface 0.29 eV (31%) too low and the 3 recombinations 0.28 eV (22%) too high. In rev-vdW-DF2, 29 differences between them of over 0.2 eV (0.87 on average) were 58% off, and 86% had the right sign. So rev-vdW-DF2 missed our pass mark (0.2 eV and 25%, with differences under 50% off and 85% right in sign). RPBE met it. Trends between faces are barely tested. No measured case had a halogen, a precursor or a large ligand, or was on Mo or a silicide.", "A random 162 steps were searched again on PET-MAD alone, about three times as hard and from another seed. In rev-vdW-DF2 its top was over 0.1 eV lower (about 14% of a typical barrier) in 24, and that much higher in 11. Only 10 of the lower ones were converged saddles that lead to the products, and those were at most 0.5 eV lower.", "As a test of the program alone, VASP made r²SCAN+rVV10 single points on the same structures for 1099 steps of smaller fragments without spin. Its barriers differed from our DFT code's by a mean 0.004 eV (0.6% of their mean size), and by at most 0.03."], "outcome": "The top is a saddle that was converged on DFT's forces, with a negative curvature along its mode. DFT relaxations from its two sides gave the structures before and after it. Those could stop at 0.05 eV/Å, so either may be a shelf and no true minimum.", "top_above_the_reactants_eV": {"rev-vdW-DF2": 1.57, "r²SCAN+rVV10": 1.52, "optB88-vdW": 1.68, "RPBE": 1.72, "range": "0.20 eV, 12% of their mean size (0.16 eV without RPBE)"}, "reaction_energy_eV": {"rev-vdW-DF2": 0.94, "r²SCAN+rVV10": 0.82, "optB88-vdW": 1.02, "RPBE": 1.06, "range": "0.24 eV, 25% of their mean size (0.20 eV without RPBE)", "signs": "agree"}, "rates": {"about": "By transition-state theory, at kT/h over the highest in free energy of the top and the two sides, with no tunnelling, diffusion or count of equivalent paths. Where two fragments meet, a constant is per site, and is to be multiplied by both coverages. The adsorbate's atoms vibrate harmonically on a rigid slab, with imaginary modes and those under 50 cm⁻¹ raised to that, which understates the entropy of what is loosely bound.", "°C": [200, 300, 400], "forward": {"rev-vdW-DF2_zero_point_change_to_the_top_eV": -0.22, "rev-vdW-DF2_prefactor_over_the_top_at_300_°C_per_s": "5.1e+12", "log10_rate_constant_per_s": {"rev-vdW-DF2": [-1.8, 0.9, 2.7], "r²SCAN+rVV10": [-1.3, 1.2, 3.0], "optB88-vdW": [-2.9, -0.1, 1.9], "RPBE": [-3.4, -0.5, 1.5], "range": [2.1, 1.7, 1.5], "range_without_RPBE": [1.6, 1.3, 1.1]}}, "backward": {"rev-vdW-DF2_zero_point_change_to_the_top_eV": -0.05, "rev-vdW-DF2_prefactor_over_the_top_at_300_°C_per_s": "2.0e+13", "log10_rate_constant_per_s": {"rev-vdW-DF2": [7.1, 8.3, 9.1], "r²SCAN+rVV10": [6.3, 7.6, 8.5], "optB88-vdW": [6.8, 8.0, 8.8], "RPBE": [6.7, 7.9, 8.8], "range": [0.8, 0.7, 0.6], "range_without_RPBE": [0.8, 0.7, 0.6]}}}, "in_rev-vdW-DF2": {"apart": {"CH2CHCH2*": "C to 1 Cu (×2)", "CH2CCH2*": "C to 1 Cu (×2); C to 2 Cu", "H*": "H to 3 Cu"}, "along_the_path": {"before": {"eV_against_the_top_on_the_structures_mesh": -1.55, "parting_C4–H5_Å": 1.1, "bonded": "C to 1 Cu (×2)"}, "top": {"eV_against_the_top_on_the_structures_mesh": 0.0, "parting_C4–H5_Å": 1.91, "bonded": "C to 1 Cu (×2); C to 2 Cu; H to 1 Cu"}, "after": {"eV_against_the_top_on_the_structures_mesh": -0.52, "parting_C4–H5_Å": 3.05, "bonded": "C to 1 Cu (×2); C to 3 Cu; H to 3 Cu"}}, "at_the_top": {"bonds_to_the_slab_Å": {"C1–Cu(s)": [2.06], "C4–Cu(s)": [2.0, 2.33], "H5–Cu(s)": [1.54], "C6–Cu(s)": [2.12]}, "own_bonds_Å": {"C1–H2": 1.1, "C1–H3": 1.1, "C1–C4": 1.43, "C4–C6": 1.41, "C6–H7": 1.1, "C6–H8": 1.1}, "bader_charge_e": -0.47, "bader_charges_e": {"C1": -0.16, "H2": 0.04, "H3": 0.03, "C4": -0.22, "H5": -0.08, "C6": -0.15, "H7": 0.03, "H8": 0.04}, "work_function_eV": {"clean": 5.02, "with_it": 4.53}, "d_band_centre_of_the_bonded_atoms_when_clean_eV": -2.44, "largest_move_of_a_slab_atom_Å": 0.15, "wavenumbers_cm-1": "930i 59 136 153 236 301 327 404 456 550 675 777 855 931 949 1101 1305 1406 1422 1643 2959 2965 3030 3037", "structure_Å": "C1 0.00 0.00 2.05; H2 1.00 -0.41 2.24; H3 -0.77 -0.40 2.73; C4 -0.07 1.38 1.70; H5 1.68 2.05 1.36; C6 -1.06 2.29 2.12; H7 -0.81 3.36 2.15; H8 -1.79 1.98 2.87; Cu(s) -0.38 -0.43 0.08; Cu(s) -1.70 1.91 0.13; Cu(s) 0.92 1.88 0.03"}}, "run_times": ["a search for a fragment's poses with the learned potential PET-MAD (72 atoms): 620 s on 16 vCPUs (Intel Xeon).", "a search for a step's saddles with the learned potential PET-MAD (72 atoms): 652 s on 16 vCPUs (AMD EPYC).", "rev-vdW-DF2 search for a saddle and its ends in our DFT code, with the learned potential PET-MAD choosing the steps (72 atoms): 386 s on 16 vCPUs (AMD EPYC).", "rev-vdW-DF2 relaxation of a slab in our DFT code (64 atoms): 33 s on 16 vCPUs (AMD EPYC).", "rev-vdW-DF2 single point on a slab in our DFT code, with a search for lower electronic states, 3 runs (64 to 72 atoms): 61 to 398 s each on 16 vCPUs (AMD EPYC, Intel Xeon).", "r²SCAN+rVV10 single point on a slab in our DFT code, with a search for lower electronic states, 2 runs (64 to 72 atoms): 156 to 331 s each on 16 vCPUs (AMD EPYC, Intel Xeon).", "optB88-vdW single point on a slab in our DFT code, with a search for lower electronic states, 2 runs (64 to 72 atoms): 51 to 66 s each on 16 vCPUs (AMD EPYC).", "RPBE single point on a slab in our DFT code, with a search for lower electronic states, 2 runs (64 to 72 atoms): 42 to 119 s each on 16 vCPUs (AMD EPYC, Intel Xeon).", "searches for saddles and their ends with a learned potential, and not DFT (72 atoms): 18 s on one shared H100.", "rev-vdW-DF2 force constants of an adsorbate by finite differences in our DFT code, 2 runs (72 atoms): 330 to 391 s each on 16 vCPUs (AMD EPYC, Intel Xeon)."]}